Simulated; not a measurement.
{"formula": "Tm6UO12", "space_group": "R-3", "property": "point defect", "of": {"defect": "interstitial H"}, "method": {"name": "HSE06 supercell at one k-point, with the atoms held where r²SCAN left them after a search in PBEsol, and corrected for its size", "program": "VASP 6.6.1, with our DFT code for the band gap and the permittivities, and pydefect 0.10.1 for the correction"}, "notes": ["Charges from +1 to −1 were calculated, in a supercell of 76 atoms whose images lie 9.8 Å apart. There, at one mean-value k-point, away from Γ, VASP relaxed twelve defect structures with PBEsol, and then, with r²SCAN, the best at each charge that the defect held. A relaxation stops, often at its first step in the second functional, once it is predicted to gain under 4 meV more in the first or 8 meV in the second, and that gain is counted. One that runs out of steps may have up to 50 meV left. The size correction (after Kumagai and Oba) uses a static permittivity of 13.9 to 15.1 by axis.", "Only its likeliest places were calculated, so a lower one may have been missed. Only the nearest neighbours are listed, so longer bonds may be left out.", "The remaining notes are on the crystal's structure and ground state.", "Tm is calculated as trivalent, with its 4f electrons held in the core, so their moment and levels are left out. Its PAW file is pslibrary's, regenerated with an added f projector that was set by agreement with VASP.", "Tm's empty 4f level may really lie below the conduction band, and narrow the gap.", "Where empty 5f levels set the gap, that in r²SCAN can be far narrower than a hybrid functional's, and we haven't tested it against measurement.", "With spin–orbit coupling a gap in r²SCAN is usually too narrow, so it needn't be nearer the real one than the gap without.", "The ground state's values with spin–orbit coupling are our DFT code's without it, plus the changes that VASP finds in r²SCAN, since our DFT code can't add it with our PAW files that hold 4f electrons in the core."], "caution": "Some of these results are doubtful; see the notes after them.", "values": {"host_band_gap_eV": 3.72, "stable_charges": [1, 0], "further_charges_may_be_stable": true, "transition_levels": [{"charges": "+1/0", "above_valence_band_eV": 2.49, "below_conduction_band_eV": 1.23}]}, "structure": {"cell": {"a": 9.787, "c": 9.18}, "sites": [["Tm", "18f", 0.0356, 0.2499, 0.6403], ["U", "3a", 0, 0, 0], ["O", "18f", 0.029, 0.2187, 0.3964], ["O", "18f", 0.0331, 0.1976, 0.8851]], "relaxed_in": "r²SCAN", "starting_structure": "a calculated one from the Open Quantum Materials Database"}, "ground_state": {"method": "r²SCAN", "program": "our DFT code", "energy_above_hull_meV_per_atom": 0, "magnetic_order_without_4f_moments": "none"}, "notes_on_the_results": {"notes": ["VASP then ran HSE06 on three of the defect's structures and on the perfect cell, with the atoms held. Those are the states that were stable in r²SCAN or might become so, and the hybrid hasn't tested any other charge. The valence-band top is the perfect cell's highest level, moved by r²SCAN's step from its k-point to the true top, and the gap of 3.7 eV is HSE06's by our DFT code. These values leave out spin–orbit coupling, which narrows the ground state's gap by 0.18 eV. The 4f electrons of Tm are held in the core, so any band edge, level or trapping that they would bring is left out.", "As the Fermi level rises through the gap, the defect's charge goes from +1 to 0. (+1/0) lies 2.49 eV above the valence-band top and 1.23 eV below the conduction-band bottom. No negative state was found to be stable in the gap (but no starting structure put a second electron into the first one's distortion).", "Counting from the valence-band top, the study from r²SCAN's energies, in the same gap, has (+1/0) at 2.68 eV. That study's energy at a charge of 0 isn't plain r²SCAN's, whose self-interaction tends to spread a carrier. The trapped electron's energy is taken from its orbital, as calculated in the same structure without that carrier.", "At a charge of +1, it has 1 O at 0.99 Å. At a charge of 0, with one unpaired electron and 89% of the atoms' spin on one U, it has 1 O at 0.98 Å.", "With self-interaction taken out, the study in r²SCAN traps an electron 1.04 eV from the conduction-band bottom, at a charge of 0. Methods can differ by half an eV or more on such a carrier, even on one structure.", "Much of the conduction-band bottom lies on U, whose 5f levels r²SCAN misplaces, so the defect's levels are less sure than usual.", "HSE06 often makes so wide a gap too narrow, by a few tenths of an eV or, in the widest, by over 2 eV, so levels may lie further from one edge or both than is given, and one just inside the true gap may be missed.", "The remaining notes are on the crystal's structure and ground state.", "The ground state's band edges weren't searched for again with spin–orbit coupling, so its gap with that may be too wide."], "on_the_method": {"known_error": "This sort of defect wasn't checked systematically, but donors' levels deeper than 0.1 eV were 0.3 eV from measured ones on average, and anion vacancies' 0.5 eV."}}, "run_times": {"this_property": ["Our DFT code, r²SCAN single point (19 atoms, 54 k-points): 11 s on 4 vCPUs (AMD EPYC).", "Our DFT code, HSE06 single point with band energies (19 atoms, 54 k-points, bands at 1 k-point): 93 s on 16 vCPUs (AMD EPYC).", "Our DFT code, r²SCAN single point with band energies (19 atoms, 100 k-points, bands at 4 k-points): 16 s on 4 vCPUs (AMD EPYC).", "Our DFT code, r²SCAN DFPT Γ-point phonons, permittivity and Born charges with their ground state (19 atoms, 81 k-points, 200-point k-mesh for the field's response in a reduced basis): 10 min on 16 vCPUs (AMD EPYC).", "pydefect, finite-size charge corrections, 21 runs: 2 to 3 s each on 4 vCPUs, summing to 46 s.", "Its runs, timed or not, include those on the perfect crystal, and the semilocal search for the defect's structures."]}}